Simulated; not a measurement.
{"formula": "Li2BaMg2Ge2", "space_group": "R-3m", "property": "electric field gradients and quadrupole couplings", "method": {"name": "r²SCAN", "program": "dft", "known_error": "In our tests on 74 crystals, 83 quadrupole couplings of various elements lay typically 10% from the measured ones, and within 25% four times in five, though small ones can be far off."}, "notes": ["The gradients are for atoms at rest. Vzz is the tensor's principal value of largest size. A coupling is the size of eQVzz/h, for the isotope's tabulated quadrupole moment Q (Stone, IAEA, INDC(NDS)-0833, 2021)."], "caution": "Some of these results are doubtful; see the notes after them.", "values": {"sites": {"Li": {"Vzz_1e21_V_per_m2": 0.26, "asymmetry": 0.0, "isotope": "7Li", "quadrupole_coupling_size_MHz": 0.252, "highest_NQR_line_MHz": 0.126}, "Ba": {"Vzz_1e21_V_per_m2": -6.3, "asymmetry": 0.0, "isotope": "137Ba", "quadrupole_coupling_size_MHz": 35.9, "highest_NQR_line_MHz": 18.0}, "Mg": {"Vzz_1e21_V_per_m2": -0.4, "asymmetry": 0.0, "Vzz_axis": "along c (towards a neighbouring Ge)", "isotope": "25Mg", "quadrupole_coupling_size_MHz": 1.95, "highest_NQR_line_MHz": 0.584}, "Ge": {"Vzz_1e21_V_per_m2": 2.73, "asymmetry": 0.0, "isotope": "73Ge", "quadrupole_coupling_size_MHz": 12.9, "highest_NQR_line_MHz": 2.16}}}, "structure": {"cell": {"a": 4.592, "c": 26.227}, "sites": [["Li", "6c", 0, 0, 0.4303], ["Ba", "3a", 0, 0, 0], ["Mg", "6c", 0, 0, 0.1359], ["Ge", "6c", 0, 0, 0.2422]], "relaxed_in": "r²SCAN", "starting_structure": "a measured one from the Crystallography Open Database"}, "ground_state": {"method": "r²SCAN", "program": "dft", "energy_above_hull_meV_per_atom": 0, "magnetic_order": "none"}, "notes_on_the_results": {"notes": ["At Li, Ba and Ge, a coarser mesh of k-points may change the gradient by up to a quarter, or by 0.04 × 10²¹ V/m² where it is small.", "The remaining notes are on the crystal's structure and ground state.", "The ground state's bands, in r²SCAN, touch or overlap only slightly, and that functional can close a real gap."]}, "run_times": {"this_property": ["r²SCAN single point with electric field gradients (7 atoms, 2,916 k-points): 10 s on 16 vCPUs (AMD EPYC).", "r²SCAN single point with electric field gradients (7 atoms, 1,372 k-points): 16 s on 4 vCPUs (AMD EPYC).", "Together these used 3.7 vCPU-minutes."]}}